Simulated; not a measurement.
{"formula": "Ba2YIn2Bi4", "space_group": "C2/m", "property": "Bader charges", "method": {"name": "r²SCAN+rVV10, with Bader's analysis of the density", "program": "our DFT code", "known_error": "In our tests on over 100 crystals, our DFT code's and VASP's mean charges of an element differed by 0.01 e in the median, and by about 0.3 e at most, in perchlorates, where our DFT code's match a calculation with all the electrons."}, "notes": ["Sites are numbered by element in the order of the structure's list, and are given only where an element's atoms differ by 0.05 e or more.", "A Bader charge is not an oxidation state: in a salt it's usually smaller, and in an alloy it also counts how the atoms share the space.", "Our own script averages the atoms' charges, and gives any maximum of the density on a bond between two like atoms of a non-metal or metalloid to those atoms.", "Electrons between the atoms, as in an electride, count as an atom's unless the density has a maximum there.", "The values leave out spin–orbit coupling."], "values": {"mean_charges_e": {"Ba": 1.27, "Y": 1.66, "In": 0.07, "Bi": -1.09}, "charges_of_unlike_sites_e": {"Bi1": -0.91, "Bi2": -1.26}, "mean_basin_volumes_Å3": {"Ba": 30.2, "Y": 18.0, "In": 27.6, "Bi": 44.8}}, "structure": {"cell": {"a": 17.402, "b": 4.729, "c": 8.24, "beta": 112.67}, "sites": [["Ba", "4i", 0.1285, 0, 0.6003], ["Y", "2a", 0, 0, 0], ["In", "4i", 0.3343, 0, 0.0243], ["Bi", "4i", 0.1995, 0, 0.2166], ["Bi", "4i", 0.4886, 0, 0.7317]], "relaxed_in": "r²SCAN+rVV10", "starting_structure": "a calculated one from the Alexandria database"}, "ground_state": {"method": "r²SCAN+rVV10", "program": "our DFT code", "energy_above_hull_meV_per_atom": 44, "magnetic_order": "none"}, "run_times": {"this_property": ["Our DFT code, r²SCAN+rVV10 single point with Bader charges (9 atoms, 288 k-points): 19 s on 16 vCPUs (AMD EPYC)."]}}